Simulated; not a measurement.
{"material": "amorphous SiO₂/largely crystalline HfO₂ with an oxide layer of 75% Zr and 25% Ce", "family": "dipole layers between amorphous silica and largely crystalline hafnia", "design": {"dopant": "Ce", "codopant": "Zr", "share": 75}, "added_cations_1e14_per_cm2": {"Ce": 1.81, "Zr": 5.44}, "method": "Learned potentials made this structure. NEP89 quenched the two films, and PET-MAD relaxed them, and then, with every mass set to 25 u, melted the middle of the stack at 5000 K, held it at 3200 K for 4.5 ps, cooled it to 1400 K in 9 ps and then to 100 K, and relaxed it. r²SCAN at 500 eV (PAW, Γ point, dipole correction) then relaxed it for up to 12 steps, towards 0.12 eV/Å. Atoms tagged 0 stayed where the potentials put them, and those tagged 2 moved as one body. The undoped stacks' and crystalline oxides' values were calculated beforehand in the DFT code, with the same PAW files. A threshold shift is the vacuum step of a blank, which is the same stack with a layer of HfO₂, less this stack's.", "check_against_measurements": "This method missed its check: for six elements, differences between mean shifts were 0.32 V off, where 0.25 was allowed and predicting no change gives 0.44. That supports a large change's direction, and not its size. The other quantities are unchecked. No measured shift was compared for Ce. No measured shift was compared for Zr.", "limits": "There is no silicon channel, gate metal or fixed charge, and the layer was put at the interface by hand. The potentials have no explicit long-range electrostatics. PET-MAD's energies favour large dipoles more than r²SCAN's do, so it probably exaggerates differences between layers. The slab's free faces can set its gap. The melt's height is fixed by an assumed volume for each oxide, which the added thickness mostly repeats.", "note": "This is one small glass. Its step scatters from glass to glass by 0.6 to 1.2 V, depending on the layer, so only the mean of many is a prediction. A state's shares are as the DFT code divides it among the atoms, and another division would give other shares.", "zero_of_the_shifts": "The blank only adds HfO₂ to HfO₂, which should shift nothing, yet its vacuum step lies 0.26 ± 0.05 V from that of the stack with no layer, for an unknown cause. So the zero of these shifts is unsure by about that much, and those from the blank were mostly more negative than the measured ones.", "threshold_shift_of_all_cells_V": {"mean": -0.289, "standard_error": 0.06, "cells": 124, "mean_from_the_stack_with_no_layer": -0.02}, "r2SCAN": {"vacuum_step_hafnia_less_silica_eV": -0.9, "slab_gap_eV": 1.53, "highest_filled_state_shares": {"Si": 0.0, "O": 0.95, "Hf": 0.05, "Ce": 0.0, "Zr": 0.0}, "lowest_empty_state_shares": {"Si": 0.0, "O": 0.04, "Hf": 0.0, "Ce": 0.96, "Zr": 0.0}, "threshold_shift_V": -0.348, "largest_force_left_eV_per_angstrom": 0.689, "dopants": {"Ce": {"effective_coordination_number": 4.76, "oxygen_bond_angstrom": 2.245, "share_of_its_oxygens_on_Si": 0.58, "share_of_its_oxygens_on_Hf": 0.25}, "Zr": {"effective_coordination_number": 5.3, "oxygen_bond_angstrom": 2.089, "share_of_its_oxygens_on_Si": 0.37, "share_of_its_oxygens_on_Hf": 0.56}}, "Si_O_Si_bridges": 42, "oxygens_on_one_Si": 13, "O_O_bonds": 0}, "structure_from_the_learned_potentials": {"cell_angstrom": [10.5, 10.5, 29.0], "elements": "Si O O O O O O Si O Si O O Si O Si Si O O O O O O O Si O Si Si Si O Si O O Si O Si O O O Si Si O O O O O O Si Si O O O O O O Si Si O O O O O Si Si O O O O Si O Si O Si Hf O O Hf O O Hf Hf Hf O O Hf O O Hf O O O O O O Hf Hf O O Hf O O O O O O O O Hf O O Hf O O Hf Hf O O Hf O O O O O O Hf O Hf O O O Hf O O O Hf Hf Hf Hf O O O O O Hf Hf O Ce O O Zr Ce O O O Zr O O O Zr Zr O Zr O O O O O O Zr", "tags": "111010101010111010011001010101100011111010010110000111001101001101000001211112221112221121212212111211121112221221221211222121111212212121212222111111111111111111111111", "positions_angstrom": [[8.422, 3.855, 11.623], [3.763, 10.093, 10.231], [8.841, 5.243, 12.395], [4.388, 4.452, 6.053], [2.223, 8.601, 11.731], [7.135, 4.186, 5.986], [9.753, 2.874, 11.392], [8.097, 5.47, 6.362], [5.514, 2.284, 14.328], [2.338, 1.19, 5.797], [6.065, 1.184, 9.806], [5.652, 2.505, 7.43], [5.578, 7.597, 9.652], [6.781, 6.491, 9.939], [10.37, 5.913, 12.163], [0.326, 8.301, 8.422], [4.358, 8.976, 13.151], [5.387, 7.601, 8.031], [7.51, 8.94, 6.964], [6.16, 0.266, 12.751], [7.624, 7.681, 16.472], [2.685, 3.723, 7.765], [7.8, 0.941, 7.555], [0.767, 3.462, 11.054], [9.202, 10.196, 5.409], [4.892, 1.263, 13.249], [0.176, 9.542, 5.74], [1.486, 4.131, 13.874], [9.549, 5.746, 5.661], [4.452, 1.058, 10.329], [10.329, 7.474, 11.854], [5.148, 8.707, 5.769], [6.307, 1.23, 8.202], [0.181, 9.492, 7.354], [2.937, 8.684, 10.288], [3.449, 10.402, 16.311], [9.615, 8.282, 9.528], [4.008, 7.445, 10.13], [7.311, 5.217, 9.086], [5.132, 10.328, 6.025], [7.519, 2.873, 12.485], [1.743, 5.409, 5.825], [5.978, 4.854, 8.267], [1.677, 3.336, 12.398], [0.517, 6.892, 7.632], [3.613, 1.954, 9.305], [2.862, 8.37, 13.2], [0.481, 6.482, 6.058], [0.49, 7.967, 5.272], [2.345, 2.781, 5.34], [3.814, 0.568, 5.48], [6.119, 8.758, 10.62], [1.747, 8.584, 9.196], [8.259, 8.882, 12.165], [2.765, 4.144, 6.195], [6.256, 7.944, 6.7], [7.809, 4.134, 10.16], [0.358, 3.325, 14.736], [8.501, 5.274, 7.937], [4.42, 1.777, 11.766], [6.557, 0.323, 5.362], [7.849, 10.387, 6.293], [2.518, 0.099, 15.002], [3.076, 6.829, 13.539], [1.267, 0.123, 5.168], [1.196, 2.705, 9.687], [5.297, 0.058, 7.651], [2.272, 2.344, 8.511], [1.971, 1.234, 7.381], [5.749, 4.013, 6.876], [7.004, 6.656, 6.082], [9.577, 8.722, 11.13], [10.045, 2.102, 23.397], [6.059, 0.524, 16.389], [7.232, 3.847, 20.108], [0.578, 5.597, 19.637], [1.933, 0.298, 20.113], [3.647, 3.851, 23.824], [2.205, 7.35, 22.302], [4.796, 5.599, 23.39], [3.288, 3.9, 18.552], [7.188, 5.513, 18.172], [9.932, 7.255, 19.97], [10.043, 5.602, 23.406], [6.045, 5.6, 21.805], [6.087, 0.349, 23.771], [0.675, 2.072, 19.63], [1.161, 0.829, 15.504], [8.895, 7.353, 23.832], [4.483, 9.04, 18.164], [8.899, 0.358, 23.832], [1.959, 3.84, 20.152], [8.896, 3.85, 23.827], [4.794, 9.097, 23.395], [0.544, 9.015, 19.7], [0.795, 9.095, 21.82], [4.644, 0.514, 19.638], [6.172, 2.556, 16.173], [9.583, 8.978, 18.251], [0.838, 3.853, 23.77], [7.19, 7.368, 20.1], [4.655, 3.817, 20.05], [4.834, 2.726, 17.732], [3.323, 9.098, 22.008], [9.954, 0.404, 19.832], [8.167, 3.346, 16.118], [3.302, 7.265, 18.398], [8.574, 2.103, 22.008], [0.839, 0.352, 23.77], [7.46, 7.352, 22.298], [7.306, 2.081, 18.204], [3.647, 7.35, 23.822], [10.046, 9.101, 23.407], [5.834, 5.581, 19.691], [8.573, 9.104, 22.021], [3.319, 5.6, 22.007], [8.516, 0.303, 18.419], [0.802, 2.101, 21.814], [2.211, 2.086, 18.231], [7.169, 0.365, 20.175], [0.793, 5.605, 21.818], [3.326, 2.099, 22.013], [6.088, 3.857, 23.77], [5.878, 2.162, 19.668], [3.648, 0.348, 23.826], [5.759, 9.174, 19.78], [9.974, 3.788, 19.783], [2.854, 4.432, 14.684], [9.104, 7.191, 14.477], [7.461, 0.353, 22.304], [1.974, 7.302, 20.114], [8.572, 5.603, 22.017], [6.087, 7.346, 23.766], [8.432, 7.288, 18.441], [7.458, 3.853, 22.298], [3.101, 0.187, 18.299], [4.794, 2.1, 23.403], [6.834, 9.151, 14.598], [6.048, 2.106, 21.82], [1.994, 5.558, 18.16], [0.837, 7.352, 23.78], [6.048, 9.096, 21.813], [2.209, 3.85, 22.297], [2.21, 0.349, 22.299], [5.876, 4.698, 15.554], [7.711, 5.742, 15.023], [4.459, 5.544, 18.181], [1.931, 8.996, 18.206], [8.534, 3.877, 18.33], [8.313, 0.839, 12.111], [9.915, 2.088, 17.824], [2.009, 9.188, 14.324], [9.992, 10.283, 11.16], [4.298, 5.944, 14.83], [4.675, 7.342, 19.924], [6.023, 6.678, 13.742], [0.458, 5.068, 10.87], [6.187, 8.554, 12.655], [9.954, 1.807, 15.67], [9.67, 5.646, 18.012], [8.723, 9.101, 14.982], [0.733, 5.533, 13.453], [3.448, 0.839, 13.899], [8.861, 0.082, 16.419], [4.276, 7.383, 16.237], [7.012, 9.244, 18.219], [9.165, 0.57, 14.027], [5.776, 9.111, 16.456]]}, "structure_after_r2SCAN": {"cell_angstrom": [10.5, 10.5, 29.0], "elements": "Si O O O O O O Si O Si O O Si O Si Si O O O O O O O Si O Si Si Si O Si O O Si O Si O O O Si Si O O O O O O Si Si O O O O O O Si Si O O O O O Si Si O O O O Si O Si O Si Hf O O Hf O O Hf Hf Hf O O Hf O O Hf O O O O O O Hf Hf O O Hf O O O O O O O O Hf O O Hf O O Hf Hf O O Hf O O O O O O Hf O Hf O O O Hf O O O Hf Hf Hf Hf O O O O O Hf Hf O Ce O O Zr Ce O O O Zr O O O Zr Zr O Zr O O O O O O Zr", "tags": "111010101010111010011001010101100011111010010110000111001101001101000001211112221112221121212212111211121112221221221211222121111212212121212222111111111111111111111111", "positions_angstrom": [[8.382, 3.552, 11.52], [3.792, 9.949, 10.041], [8.764, 4.836, 12.455], [4.388, 4.452, 6.053], [2.563, 8.521, 11.813], [7.135, 4.186, 5.986], [9.695, 2.58, 11.297], [8.097, 5.47, 6.362], [5.316, 2.005, 14.184], [2.338, 1.19, 5.797], [6.065, 1.101, 9.796], [5.652, 2.505, 7.43], [5.538, 7.451, 9.638], [6.774, 6.387, 9.973], [10.247, 5.773, 12.434], [0.326, 8.301, 8.422], [4.555, 8.449, 13.68], [5.387, 7.601, 8.031], [7.51, 8.94, 6.964], [6.098, -0.144, 12.798], [8.42, 6.813, 16.061], [2.685, 3.723, 7.765], [7.8, 0.941, 7.555], [0.669, 3.316, 11.02], [9.202, 10.196, 5.409], [4.829, 0.878, 13.154], [0.176, 9.542, 5.74], [1.536, 3.732, 13.754], [9.549, 5.746, 5.661], [4.429, 0.918, 10.241], [10.492, 7.252, 11.719], [5.148, 8.707, 5.769], [6.307, 1.23, 8.202], [0.181, 9.492, 7.354], [2.98, 8.554, 10.266], [3.552, 9.926, 16.077], [9.579, 8.177, 9.469], [3.954, 7.248, 10.014], [7.328, 5.144, 9.085], [5.132, 10.328, 6.025], [7.402, 2.541, 12.287], [1.743, 5.409, 5.825], [5.978, 4.854, 8.267], [1.672, 3.019, 12.258], [0.517, 6.892, 7.632], [3.598, 1.913, 9.31], [3.062, 7.893, 13.218], [0.481, 6.482, 6.058], [0.49, 7.967, 5.272], [2.345, 2.781, 5.34], [3.814, 0.568, 5.48], [6.006, 8.575, 10.697], [1.692, 8.548, 9.29], [8.281, 8.498, 12.118], [2.765, 4.144, 6.195], [6.256, 7.944, 6.7], [7.808, 3.983, 10.075], [0.462, 2.856, 14.611], [8.501, 5.274, 7.937], [4.413, 1.502, 11.721], [6.557, 0.323, 5.362], [7.849, 10.387, 6.293], [2.524, -0.422, 14.82], [3.305, 6.318, 13.129], [1.267, 0.123, 5.168], [1.128, 2.675, 9.601], [5.297, 0.058, 7.651], [2.272, 2.344, 8.511], [1.971, 1.234, 7.381], [5.749, 4.013, 6.876], [7.004, 6.656, 6.082], [9.625, 8.449, 11.096], [10.192, 1.414, 23.048], [6.141, 0.105, 15.844], [7.363, 3.159, 19.775], [0.745, 4.901, 19.322], [2.039, -0.386, 19.821], [3.794, 3.162, 23.475], [2.352, 6.661, 21.953], [4.942, 4.91, 23.041], [3.401, 3.238, 18.235], [7.335, 4.844, 17.841], [10.078, 6.538, 19.643], [10.19, 4.913, 23.057], [6.192, 4.912, 21.456], [6.234, -0.34, 23.422], [0.762, 1.411, 19.323], [1.212, 0.324, 15.312], [9.042, 6.664, 23.484], [4.542, 8.435, 17.817], [9.046, -0.33, 23.483], [2.093, 3.179, 19.824], [9.043, 3.161, 23.478], [4.941, 8.408, 23.047], [0.647, 8.337, 19.389], [0.942, 8.406, 21.472], [4.78, -0.15, 19.337], [6.263, 2.112, 15.905], [9.628, 8.313, 18.045], [0.985, 3.164, 23.421], [7.334, 6.737, 19.715], [4.784, 3.156, 19.73], [4.936, 2.083, 17.438], [3.47, 8.41, 21.659], [10.076, -0.25, 19.485], [8.282, 2.795, 15.82], [3.419, 6.592, 18.029], [8.721, 1.414, 21.659], [0.986, -0.337, 23.422], [7.607, 6.663, 21.95], [7.384, 1.415, 17.848], [3.794, 6.661, 23.474], [10.193, 8.412, 23.059], [5.959, 4.929, 19.34], [8.72, 8.415, 21.672], [3.466, 4.911, 21.658], [8.618, -0.385, 18.066], [0.948, 1.412, 21.466], [2.312, 1.417, 17.946], [7.312, -0.367, 19.794], [0.94, 4.916, 21.47], [3.473, 1.41, 21.665], [6.235, 3.168, 23.422], [5.989, 1.502, 19.342], [3.794, -0.341, 23.478], [5.959, 8.475, 19.343], [10.095, 3.11, 19.542], [2.959, 3.943, 14.506], [9.436, 6.739, 13.806], [7.608, -0.336, 21.955], [2.106, 6.624, 19.775], [8.719, 4.914, 21.669], [6.234, 6.658, 23.418], [8.652, 6.537, 18.103], [7.605, 3.164, 21.95], [3.175, -0.464, 18.122], [4.941, 1.411, 23.054], [7.037, 8.437, 14.553], [6.195, 1.418, 21.471], [2.125, 4.877, 17.824], [0.984, 6.663, 23.431], [6.195, 8.407, 21.465], [2.356, 3.161, 21.949], [2.357, -0.34, 21.951], [6.067, 4.25, 15.319], [7.931, 5.186, 14.784], [4.591, 4.862, 17.842], [2.008, 8.356, 17.884], [8.672, 3.187, 18.075], [8.181, 0.517, 11.968], [9.978, 1.479, 17.549], [2.079, 8.563, 14.335], [9.964, 10.028, 11.198], [4.423, 5.356, 14.53], [4.826, 6.688, 19.52], [6.186, 6.146, 13.452], [0.283, 4.886, 11.027], [6.256, 8.056, 12.65], [9.994, 1.313, 15.411], [9.85, 4.893, 17.718], [8.957, 8.544, 14.654], [0.814, 5.167, 13.512], [3.394, 0.295, 13.667], [9.144, -0.589, 16.122], [4.21, 6.709, 15.952], [7.03, 8.622, 17.619], [9.094, 0.218, 13.826], [5.472, 8.839, 15.954]]}, "run_times": ["melt and quench of 2 cells with the learned potential PET-MAD, 64 runs (168 atoms): 2,177 to 7,781 s each on 4 vCPUs (AMD EPYC, Intel Xeon).", "r²SCAN relaxation, 128 runs (168 atoms): 385 to 3,536 s each on 16 vCPUs (AMD EPYC, Intel Xeon).", "HSE06 single point, 4 runs (168 atoms): 550 to 2,776 s each on 16 vCPUs (AMD EPYC, Intel Xeon)."]}